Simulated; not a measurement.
{"formula": "Te2O5", "space_group": "P2_1", "property": "refractive index and optical absorption", "method": {"name": "r²SCAN by independent particles, moved to HSE06's gap, without excitons, local fields, phonons or spin–orbit coupling", "program": "dft", "known_error": "In our tests on 54 crystals with direct gaps over 1.2 eV, it missed the refractive index measured below the gap by 3% on average, while Abbe numbers were about a quarter too high, and absorption near the edge was often only half the measured."}, "notes": ["If p, d or f levels of Te form a band edge, spin–orbit coupling mixes them, which can brighten a weak or forbidden transition, though not one that parity forbids, and can shrink the spread between polarisations.", "The onsets share the error of HSE06's gap. In our tests on 150 semiconductors to which it gave 1 to 4 eV, HSE06 missed the measured gap by 0.3 eV on average, and was up to about 1 eV too narrow in ionic ones.", "The remaining notes are on the crystal's structure and ground state.", "The gap in r²SCAN is typically 20 to 30% too narrow, by our tests."], "values": {"refractive_index_at_long_wavelengths": 2.04, "electronic_permittivity": 4.17, "refractive_index_at_589_nm": 2.12, "refractive_index_at_589_nm_by_polarisation": {"at 32° from a": 2.01, "along b": 2.11, "at 18° from c": 2.22}, "birefringence_at_long_wavelengths": 0.168, "birefringence_at_589_nm": 0.204, "abbe_number": 18, "onset_of_direct_absorption_at_1_per_μm_eV": 3.36, "onset_above_band_gap_eV": 0.19, "onset_of_direct_absorption_at_10_per_μm_eV": 3.9, "direct_absorption_at_589_nm_per_μm": 0, "efficiency_of_an_ideal_solar_cell_0.5_μm_thick_by_direct_absorption_percent": 1.8}, "structure": {"cell": {"a": 5.411, "b": 4.73, "c": 8.028, "beta": 103.82}, "sites": [["Te", "2a", 0.1379, 0, 0.3785], ["Te", "2a", 0.2562, 0.3864, 0.0106], ["O", "2a", 0.0335, 0.6474, 0.0966], ["O", "2a", 0.1222, 0.347, 0.4884], ["O", "2a", 0.1676, 0.5795, 0.7931], ["O", "2a", 0.333, 0.2075, 0.2237], ["O", "2a", 0.4694, 0.1466, 0.9084]], "relaxed_in": "r²SCAN", "starting_structure": "a measured one from the Crystallography Open Database"}, "ground_state": {"method": "r²SCAN", "program": "dft", "energy_above_hull_meV_per_atom": 0, "magnetic_order": "none"}, "notes_on_the_results": {"notes": ["Every transition is moved up by 0.78 eV, which makes the least direct gap 3.36 eV, as in HSE06. The band gap in HSE06 is 3.17 eV, and without phonons nothing is absorbed between the two.", "The transition across r²SCAN's least direct gap, at Γ, is weak: its Kane energy 2|p|²/m is 0.64 eV, as a mean over polarisations. No transition at that point up to 3.0 eV higher has a mean Kane energy of 1 eV.", "Some polarisation reaches 1 per μm at 3.36 eV, and at 3.59 eV all of them do, a spread of 0.23 eV.", "Up to 10 eV, the mean ε₂, smoothed, has peaks of 3.4 at 5.7 eV and 4.1 at 7.8 eV.", "Sunlight (AM1.5G) offers 1.1 mA/cm² above the band gap of 3.17 eV, of which a film 500 nm thick on a mirror, with no reflection at its front, absorbs 0.7. With only the radiative loss of a perfect absorber with that gap, a film's efficiency would be 1.8%."]}, "run_times": {"this_property": ["HSE06 single point with band energies (14 atoms, 48 k-points, bands at 2 k-points): 69 s on 16 vCPUs (AMD EPYC).", "r²SCAN single point with independent-particle optics, 2 runs (14 atoms, 80 k-points): 12 s (1 k-point for the optics, 23 empty bands) and 2.9 min (43 empty bands) on 4 vCPUs (AMD EPYC).", "Together these used 31 vCPU-minutes."]}}